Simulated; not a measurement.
{"guest": "Ru", "face": "NiSi(010)", "about": "Ru in place of Si, from the face inwards. That bears on whether it gathers at the face of a growing film of NiSi, or is buried in it. The face was cut from the crystal with a = 5.16, b = 3.36, c = 5.60 Å, with Ni and Si outermost.", "method": "Plane-wave PAW DFT in VASP 6.6.1, with its usual datasets at 450 eV. rev-vdW-DF2 made the structures, from the proposals of the learned potential PET-MAD. RPBE, BEEF-vdW and r²SCAN+rVV10 are single points on those, with all lengths scaled to each one's own lattice. The face is an ideal one, in a small cell with no other defect, and energies are electronic unless they say otherwise. The slab is Ni28Si28, 10.0 Å thick with its lowest 16 atoms held, in a cell of 0.58 nm² by 23.6 Å. Its k-mesh is 3×3 for structures and 5×5 for energies, which are extrapolated from a Gaussian smearing of 0.2 eV, and have a dipole correction. The slab's runs have no spin, and each state was tested for a magnet from one start in rev-vdW-DF2. Against rev-vdW-DF2's, lengths are +1.0% in RPBE, +0.5% in BEEF-vdW, -0.8% in r²SCAN+rVV10. The guest is counted from solid Ru, and the atom that it replaces from solid Si, which needn't be in equilibrium with this compound.", "search": "One Si atom was replaced in each of 4 of its planes. At each site, PET-MAD relaxed 32 starts up to 1.5 Å off the site, and DFT the lowest one or two that stayed within 2.4 Å of it and left the other atoms on theirs. Any structure in which whole planes of the film had slid was set aside, even if lower, since these values are for the unfaulted film. The guest may be lower between the atoms, on top of the face, or where a neighbour has filled the site, none of which is sought here, and nor is any barrier.", "known_errors": ["Our check against measurements, mostly quoted ones, had only lone atoms in pure metals, with no halogen and only two on a lattice site. It added the interstitials' zero-point energies. For the deepest H's energy against the enthalpy of solution in the bulk, in 14 cases (H), rev-vdW-DF2 was off by a mean 0.11 eV (24% of their mean size), and by 21% in the changes between them, which met our mark. The first figure is 42% in RPBE, 52% in BEEF-vdW and 23% in r²SCAN+rVV10. For the face's state against the deepest, beside the enthalpy of segregation, in 15 cases (C, S, Si and H), rev-vdW-DF2 was off by a mean 0.29 eV (23% of their mean size), and by 56% in the changes between them, which missed our mark. The first figure is 25% in RPBE, 25% in BEEF-vdW and 30% in r²SCAN+rVV10. Those on a lattice site were off by 0.70 eV (50%) and 0.75 eV (79%), against measurements that we had marked beforehand as weak.", "In random samples, the differences between a case's states and tops moved by a mean 0.01 eV (1% of their mean size) and at most 0.10 eV, in 174 cases, with two more k-points each way in rev-vdW-DF2. Lone atoms' formation energies then moved by a mean 0.01 eV (1% of their mean size) and at most 0.14 eV, in 171 cases. The Bader charges' grid wasn't tested.", "Our DFT code, a second code with its own datasets, differed on the energies between states and tops by a mean 0.02 eV (1% of their mean size) and at most 0.14 eV, in 122 cases, and in r²SCAN+rVV10 by a mean 0.02 eV (1% of their mean size) and at most 0.15 eV, in 122 cases. It didn't repeat the formation energies.", "On lattice sites, a larger slab moved those differences in rev-vdW-DF2 by a mean 0.11 eV (13% of their mean size) and at most 0.53 eV, in 18 cases, and the formation energies by a mean 0.09 eV (5% of their mean size) and at most 0.59 eV, in 20 cases.", "Between the atoms, a larger slab moved those differences in rev-vdW-DF2 by a mean 0.08 eV (4% of their mean size) and at most 0.37 eV, in 9 cases, and the formation energies by a mean 0.05 eV (4% of their mean size) and at most 0.20 eV, in 9 cases.", "With three times the starts, on the same potential, 1 of 119 states and 1 of 15 tops were new or over 0.05 eV lower."], "sites": [{"site_under_the_outermost_atoms_Å": 0.0, "the_guest_lies": "beside or over the vacancy, rather than in it", "formation_energy_eV": {"rev-vdW-DF2": 1.95, "RPBE": 1.54, "BEEF-vdW": 1.45, "r²SCAN+rVV10": 1.87, "range": "0.50 eV, 29% of their mean size", "signs": "agree"}, "energy_over_that_at_5.0_Å_eV": {"rev-vdW-DF2": -0.81, "RPBE": -1.02, "BEEF-vdW": -1.06, "r²SCAN+rVV10": -0.99, "range": "0.25 eV, 26% of their mean size", "signs": "agree"}, "in_rev-vdW-DF2": {"move_off_the_site_Å": 0.85, "height_over_the_clean_face's_outermost_atoms_Å": 0.34, "nearest_neighbours_Å": {"Si": [2.38, 2.38, 2.46], "Ni": [2.48, 2.61]}, "bader_charge_e": -0.44, "largest_move_of_a_film_atom_Å": 1.42, "it_and_its_neighbours_Å": "Ru 0.00 0.00 0.34; Si -0.23 -2.37 0.42; Si 2.35 0.28 0.09; Si -0.21 1.57 -1.54; Ni 0.97 -0.48 -1.89; Ni -1.79 1.86 -0.04"}}, {"site_under_the_outermost_atoms_Å": 1.6, "outcome": "No minimum was found with the guest on that site. DFT's starts ended 2 with one of the film's atoms moved by over 1.5 Å."}, {"site_under_the_outermost_atoms_Å": 3.3, "the_guest_lies": "in the site", "formation_energy_eV": {"rev-vdW-DF2": 1.75, "RPBE": 1.45, "BEEF-vdW": 1.37, "r²SCAN+rVV10": 1.69, "range": "0.38 eV, 24% of their mean size", "signs": "agree"}, "energy_over_that_at_5.0_Å_eV": {"rev-vdW-DF2": -1.0, "RPBE": -1.11, "BEEF-vdW": -1.14, "r²SCAN+rVV10": -1.17, "range": "0.17 eV, 15% of their mean size", "signs": "agree"}, "in_rev-vdW-DF2": {"move_off_the_site_Å": 0.72, "height_over_the_clean_face's_outermost_atoms_Å": -2.93, "nearest_neighbours_Å": {"Si": [2.38, 2.45, 2.58, 2.7], "Ni": [2.53, 2.54, 2.65, 2.73, 2.76, 2.82]}, "bader_charge_e": -0.45, "largest_move_of_a_film_atom_Å": 1.0, "it_and_its_neighbours_Å": "Ru 0.00 0.00 -2.93; Si 0.13 2.09 -1.81; Si 0.95 -1.79 -1.55; Ni -1.47 -1.45 -1.46; Ni 1.13 0.16 -5.20; Si 2.38 0.94 -3.31; Ni 1.73 0.36 -0.95; Si -0.52 0.24 -0.29; Ni -1.20 -1.27 -5.02; Ni -2.74 0.02 -3.31; Ni 2.45 -1.32 -3.40"}}, {"site_under_the_outermost_atoms_Å": 5.0, "the_guest_lies": "in the site", "formation_energy_eV": {"rev-vdW-DF2": 2.76, "RPBE": 2.56, "BEEF-vdW": 2.51, "r²SCAN+rVV10": 2.86, "range": "0.35 eV, 13% of their mean size", "signs": "agree"}, "in_rev-vdW-DF2": {"move_off_the_site_Å": 0.41, "height_over_the_clean_face's_outermost_atoms_Å": -4.8, "nearest_neighbours_Å": {"Ni": [2.41, 2.43, 2.54, 2.63, 2.66, 2.67], "Si": [2.43, 2.62, 2.75]}, "bader_charge_e": -0.23, "largest_move_of_a_film_atom_Å": 0.51, "it_and_its_neighbours_Å": "Ru 0.00 0.00 -4.80; Ni 0.23 -1.32 -6.80; Ni 0.20 -1.55 -2.95; Si -1.91 -0.41 -3.36; Ni 1.51 1.29 -3.21; Si -1.91 -0.35 -6.56; Ni -0.03 2.62 -4.96; Ni -2.35 1.23 -4.97; Ni 1.46 1.18 -6.69; Si -0.48 -2.71 -4.94"}}], "doubts": ["Some of these results are doubtful; see the notes after them."], "notes_on_the_results": {"doubts": ["The state at 0.0 Å has one of the film's atoms 1.4 Å off its site, so its energy includes that rearrangement."]}, "run_times": ["rev-vdW-DF2 single points on a crystal at several volumes in VASP, 3 runs (2 to 8 atoms): 370 to 1,259 s each on 16 vCPUs (AMD EPYC).", "RPBE single points on a crystal at several volumes in VASP, 3 runs (2 to 8 atoms): 23 to 200 s each on 16 vCPUs (AMD EPYC).", "BEEF-vdW single points on a crystal at several volumes in VASP, 3 runs (2 to 8 atoms): 384 to 592 s each on 16 vCPUs (AMD EPYC).", "r²SCAN+rVV10 single points on a crystal at several volumes in VASP, 3 runs (2 to 8 atoms): 132 to 719 s each on 16 vCPUs (AMD EPYC).", "a search with the learned potential PET-MAD, 5 runs (56 atoms): 50 to 128 s each on 16 vCPUs (AMD EPYC).", "rev-vdW-DF2 relaxation of a slab in VASP, with the learned potential PET-MAD choosing the steps, 8 runs (56 atoms): 355 to 1,465 s each on 16 vCPUs (AMD EPYC, Intel Xeon).", "rev-vdW-DF2 single point on a slab in VASP, with Bader's charges by critic2, 5 runs (56 atoms): 376 to 630 s each on 16 vCPUs (AMD EPYC, Intel Xeon).", "RPBE, BEEF-vdW and r²SCAN+rVV10 single points on a slab in VASP, 4 runs (56 atoms): 1,553 to 3,801 s each on 16 vCPUs (AMD EPYC).", "rev-vdW-DF2 test for spin in VASP, 4 runs (56 atoms): 1,138 to 4,488 s each on 16 vCPUs (AMD EPYC)."]}